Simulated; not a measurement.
{"formula": "Bi12MnO20", "space_group": "C2", "property": "phonon spectrum", "method": {"name": "harmonic phonons by finite displacements in r²SCAN+U", "program": "The DFT code for the forces and phonopy 4.13 for the dynamical matrices, with our own scripts for the force constants, their interpolation and the sums", "known_error": "In our tests of r²SCAN on magnetic insulators, mostly with a U, the highest optical frequency at Γ, without any longitudinal shift, was typically 1% from the measured one and at worst 35% (17 crystals), and the entropy, which lacks the spins' part, up to 22% too low (4). Those tests had phonopy's usual interpolation, and not this one, which hasn't been tested against measurement. It's least sure for the softest sound waves, which it can make too stiff or too soft, and so for the displacements, above all in layers, chains or molecules."}, "notes": ["The force constants are from frozen waves at 8 distinct wavevectors, on a superlattice that is at least 17 Å across.", "Its magnetic state has less symmetry than its space group, as has any distortion that comes with it, which can split modes, and where it makes two kinds of one named point, the softer is listed.", "The LO–TO splitting is from Born charges and ε∞ found by perturbation theory with PBEsol+U, on the crystal as relaxed in PBEsol+U, with a U of 3.9 eV on Mn, so the longitudinal modes and the highest frequency are less sure than the rest.", "The optical frequencies at Γ are without the shift of the longitudinal modes.", "The sums over the modes are given whether or not the crystal survives to each temperature, and leave out anharmonicity, thermal expansion and the spins' part.", "An instability between the calculated wavevectors could be missed, as could a weak one to a uniform strain.", "The Debye temperature is that of a Debye spectrum with the same mean frequency, and can lie far from the usual one, which rests on the sound waves.", "Wavevectors q are in the reciprocal axes of the conventional cell.", "The vibrations are calculated without spin–orbit coupling, which can shift them with such heavy atoms.", "The remaining notes are on the crystal's structure and ground state.", "In our tests on oxides, the gap in r²SCAN with a U missed measured ones by 0.5 eV on average, and was about as often too wide as too narrow.", "r²SCAN+U can choose the wrong magnetic order, or give one to a crystal that really has none."], "caution": "The crystal's structure or ground state is in some doubt; see the notes after the results.", "structure": {"cell": {"a": 14.441, "b": 10.194, "c": 10.191, "beta": 134.83}, "sites": [["Bi", "4c", 0.0167, 0, 0.3354], ["Bi", "4c", 0.019, 0.648, 0.7005], ["Bi", "4c", 0.1744, 0.3089, 0.8511], ["Bi", "4c", 0.1761, 0.1439, 0.1942], ["Bi", "4c", 0.1786, 0.5048, 0.1616], ["Bi", "4c", 0.1881, 0.343, 0.5124], ["Mn", "2a", 0, 0.8256, 0], ["O", "4c", 0.0092, 0.4593, 0.258], ["O", "4c", 0.014, 0.1892, 0.7645], ["O", "4c", 0.0999, 0.9261, 0.0028], ["O", "4c", 0.1093, 0.7437, 0.2239], ["O", "4c", 0.1312, 0.071, 0.6204], ["O", "4c", 0.1351, 0.5761, 0.6473], ["O", "4c", 0.1955, 0.6336, 0.002], ["O", "4c", 0.197, 0.0244, 0.3955], ["O", "4c", 0.2463, 0.3166, 0.3765], ["O", "4c", 0.2457, 0.3399, 0.1115]], "relaxed_in": "r²SCAN+U (U = 1.7 eV on Mn)", "starting_structure": "a measured one from the Crystallography Open Database"}, "values": {"has_imaginary_modes": false, "highest_frequency_cm-1": 710, "optical_frequencies_at_gamma_cm-1": [39, 43, 46, 48, 49, 52, 53, 54, 59, 63, 66, 67, 82, 82, 83, 84, 87, 87, 94, 96, 97, 99, 99, 105, 110, 111, 112, 115, 116, 125, 125, 126, 128, 129, 130, 138, 144, 158, 166, 167, 168, 184, 187, 192, 202, 206, 211, 214, 227, 227, 234, 252, 256, 270, 271, 275, 280, 283, 289, 298, 300, 312, 314, 324, 354, 357, 359, 365, 365, 374, 378, 380, 451, 452, 455, 457, 460, 483, 486, 489, 506, 523, 526, 528, 552, 556, 568, 581, 586, 608, 621, 623, 626, 630, 684, 695], "highest_longitudinal_frequency_at_gamma_cm-1": 710, "frequencies_at_zone_boundary_cm-1": {"q = (1, 0, 0)": [27, 27, 28, 38, 42, 43, 48, 50, 53, 57, 59, 63, 66, 66, 77, 82, 83, 85, 88, 91, 94, 96, 98, 100, 103, 104, 106, 110, 110, 114, 115, 116, 117, 122, 122, 124, 126, 126, 129, 140, 142, 157, 166, 176, 188, 188, 192, 200, 201, 212, 212, 227, 235, 245, 246, 256, 269, 274, 284, 289, 289, 292, 320, 325, 331, 341, 342, 343, 344, 351, 356, 362, 381, 382, 396, 441, 442, 446, 461, 473, 474, 492, 495, 499, 531, 539, 551, 551, 557, 594, 596, 603, 609, 609, 616, 616, 651, 684, 696], "q = (1, 0, 1/2)": [31, 33, 36, 40, 43, 45, 47, 50, 50, 54, 57, 58, 65, 69, 70, 72, 79, 80, 81, 85, 90, 92, 99, 100, 101, 106, 108, 110, 111, 116, 118, 120, 123, 124, 126, 127, 131, 134, 139, 141, 153, 159, 160, 170, 186, 191, 194, 203, 209, 211, 223, 233, 236, 241, 248, 255, 258, 264, 276, 284, 289, 297, 311, 311, 328, 330, 334, 343, 346, 361, 367, 367, 378, 380, 388, 447, 451, 453, 464, 470, 474, 490, 500, 508, 534, 542, 544, 557, 558, 583, 586, 598, 602, 615, 620, 634, 636, 684, 705], "q = (1/2, 1/2, 1/2)": [31, 34, 35, 36, 42, 43, 48, 49, 52, 55, 56, 59, 65, 68, 71, 73, 78, 80, 82, 86, 91, 96, 100, 101, 103, 106, 107, 108, 114, 115, 118, 120, 121, 123, 127, 129, 130, 132, 139, 146, 150, 160, 165, 172, 174, 191, 194, 200, 208, 218, 228, 231, 236, 239, 244, 248, 261, 267, 269, 286, 294, 297, 306, 314, 316, 329, 342, 344, 355, 361, 366, 372, 376, 380, 387, 446, 449, 459, 460, 469, 478, 482, 495, 523, 530, 535, 545, 564, 572, 583, 590, 598, 601, 612, 623, 629, 635, 686, 699], "q = (0, 0, 1/2)": [32, 35, 36, 38, 39, 44, 48, 49, 52, 52, 58, 62, 67, 68, 70, 74, 80, 80, 81, 84, 92, 94, 99, 99, 103, 104, 107, 110, 114, 114, 115, 116, 120, 123, 126, 128, 133, 135, 138, 141, 154, 164, 164, 173, 182, 185, 190, 200, 212, 224, 226, 230, 232, 241, 246, 250, 253, 263, 275, 285, 295, 302, 307, 314, 318, 326, 332, 351, 354, 359, 360, 373, 376, 381, 386, 448, 452, 456, 457, 463, 476, 486, 498, 531, 531, 532, 546, 569, 570, 585, 588, 593, 602, 620, 624, 629, 632, 683, 697], "q = (1/2, 1/2, 0)": [32, 34, 37, 38, 44, 46, 49, 51, 52, 53, 57, 62, 65, 68, 73, 74, 78, 80, 81, 87, 91, 95, 97, 101, 104, 105, 106, 107, 111, 115, 117, 118, 121, 124, 127, 129, 131, 132, 138, 145, 156, 158, 168, 170, 179, 191, 193, 197, 205, 218, 223, 231, 238, 241, 247, 256, 261, 264, 266, 283, 291, 297, 310, 318, 322, 329, 338, 342, 351, 357, 368, 371, 376, 383, 387, 444, 451, 459, 461, 471, 475, 486, 497, 507, 534, 538, 550, 564, 571, 576, 586, 594, 606, 614, 625, 629, 636, 686, 699]}, "dispersion_cm-1": {"(ζ, 0, 0)": {"ζ = 0": [0, 0, 0, 42, 43, 46, 48, 50, 53, 54, 55, 59, 63, 66, 67, 82, 82, "…", 623, 626, 630, 684, 702], "ζ = 1/2*": [23, 24, 34, 39, 44, 47, 48, 50, 51, 53, 58, 61, 62, 67, 74, "…", 621, 627, 640, 684, 700], "ζ = 1": [27, 27, 28, 38, 42, 43, 48, 49, 53, 57, 59, 63, 66, 67, 77, "…", 616, 616, 651, 684, 696]}, "(0, ζ, 0)": {"ζ = 0": [0, 0, 0, 39, 45, 46, 49, 52, 53, 53, 55, 59, 63, 67, 67, 82, 82, "…", 625, 627, 631, 688, 695], "ζ = 1/2*": [23, 25, 35, 38, 43, 46, 47, 49, 50, 52, 59, 59, 65, 65, 74, "…", 617, 625, 641, 688, 695], "ζ = 1": [27, 27, 28, 38, 42, 43, 48, 49, 53, 57, 59, 63, 66, 67, 77, "…", 616, 616, 651, 684, 696]}, "(0, 0, ζ)": {"ζ = 0": [0, 0, 0, 41, 43, 47, 48, 50, 53, 55, 55, 59, 63, 66, 67, 82, 83, "…", 623, 626, 630, 684, 695], "ζ = 1/4*": [20, 24, 36, 36, 41, 44, 46, 49, 53, 56, 57, 58, 60, 66, 67, "…", 622, 624, 633, 684, 696], "ζ = 1/2": [32, 35, 36, 38, 39, 44, 48, 49, 52, 52, 58, 62, 67, 68, 70, "…", 624, 629, 632, 683, 697]}}, "density_of_states": {"bin_width_cm-1": 40, "percent_of_modes": [4, 13, 15, 9, 6, 6, 6, 5, 6, 5, 0, 6, 3, 4, 4, 5, 0, 2]}, "mean_frequency_cm-1": 265, "mean_frequency_by_element_cm-1": {"Bi": 104, "Mn": 306, "O": 359}, "debye_temperature_of_the_mean_frequency_K": 508, "widest_gap_cm-1": 40, "branch_groups": [{"branches": 75, "range_cm-1": [0, 396], "kinetic_energy_percent": {"O": 50, "Bi": 47}}, {"branches": 22, "range_cm-1": [436, 651], "kinetic_energy_percent": {"O": 94}}, {"branches": 1, "range_cm-1": [683, 688], "kinetic_energy_percent": {"O": 92}}, {"branches": 1, "range_cm-1": [695, 710], "kinetic_energy_percent": {"O": 73, "Mn": 27}}], "zero_point_energy_meV_per_atom": 49.2, "vibrational_free_energy_meV_per_atom": {"50 K": 48, "100 K": 44, "200 K": 28, "298 K": 2, "600 K": -116, "1000 K": -329}, "vibrational_entropy_J_per_K_mol_atoms": {"50 K": 4.3, "100 K": 10.7, "200 K": 21.2, "298 K": 29.0, "600 K": 44.8, "1000 K": 57.2}, "isochoric_heat_capacity_J_per_K_mol_atoms": {"50 K": 6.7, "100 K": 12.0, "200 K": 18.1, "298 K": 21.0, "600 K": 23.8, "1000 K": 24.5}, "isochoric_specific_heat_at_298_K_J_per_g_K": 0.24, "mean_on_site_force_constant_N_per_m": {"Bi": 220, "Mn": 451, "O": 149}, "rms_displacement_along_one_axis_at_298_K_Å": {"Bi": 0.096, "Mn": 0.087, "O": 0.115}, "rms_displacement_along_one_axis_at_0_K_Å": {"Bi": 0.034, "Mn": 0.042, "O": 0.064}, "rms_displacement_by_axis_at_298_K_Å": {"Bi": {"a": 0.098, "b": 0.096, "c": 0.097}, "Mn": {"a": 0.093, "b": 0.088, "c": 0.086}, "O": {"a": 0.115, "b": 0.113, "c": 0.116}}}, "ground_state": {"method": "r²SCAN+U", "program": "dft", "energy_above_hull_meV_per_atom": 23, "magnetic_order": "ferromagnetic", "kind_of_order_is_decided_in_this_method": false}, "notes_on_the_results": {"notes": ["For the interpolation, each force constant, apart from the dipoles' part, which is summed by Ewald's method, is shared among its pair's periodic images, with weights that fall as the seventh power of their distance, and the shares are then adjusted to meet Born and Huang's conditions of rotational invariance and zero stress. That leaves the modes at the superlattice's own wavevectors as they were calculated.", "The zone's boundary is listed only where a wave doubles the cell. The softest mode there has 94% of its kinetic energy on Bi. Bi moves furthest.", "The forces are those of its calculated ferromagnetic order at 0 K.", "The dispersion's lines are in the reciprocal axes of the conventional cell, and run from Γ up to the wave that doubles the primitive cell. A point with * is interpolated, which is least sure for the lowest branches, and can make a real mode imaginary, or an imaginary one real. At ζ = 0 the longitudinal modes have their shift for that direction. The moments make some equivalent directions unlike. Each line is only one of those, and its indices don't say which. Only the lowest and the highest modes are listed, and … stands for the rest.", "The remaining notes are on the crystal's structure and ground state.", "An atom of Mn has a shortest bond of 1.75 Å, against 1.91 in the starting structure. So it may have ended in a lower spin state than the real crystal's, and then the structure, moments and gap aren't the real one's.", "The crystal's relaxation began in space group I23 with 33 atoms in the primitive cell, and didn't keep that symmetry.", "The magnetic order is undecided, since the lowest states are too close to rank with confidence. The spins lie 8.8 Å or more apart and hardly couple, so they would be paramagnetic at all but the lowest temperatures.", "The gap depends on the order: in r²SCAN+U and on the same k-points, another state, with opposed spins and no net moment, has a gap that is 0.06 eV wider."]}, "run_times": {"this_property": ["r²SCAN+U single point, 892 runs (spin-polarised): from 71 s (33 atoms, 4×4×4 k-mesh) to 14 min (66 atoms, 32 k-points) on 16 vCPUs, summing to 73 h.", "PBEsol+U single point (33 atoms, 3×3×3 k-mesh, spin-polarised): 33 s on 16 vCPUs (AMD EPYC).", "PBEsol+U relaxation, 2 runs (33 atoms, spin-polarised): 1.9 min (96 k-points, 2 steps) and 9.6 min (48 k-points, 22 steps) on 16 vCPUs (AMD EPYC).", "PBEsol+U single point with band energies, 2 runs (33 atoms, 96 k-points, spin-polarised): 3.6 min (bands at 92 k-points) and 4.0 min (bands at 121 k-points) on 16 vCPUs (AMD EPYC).", "PBEsol+U DFPT permittivity and Born charges with their ground state (33 atoms, 48 k-points, 4×4×4 k-mesh for the field's response in a reduced basis, spin-polarised): 9.4 min on 32 vCPUs (AMD EPYC).", "phonopy, phonon spectrum and thermal properties from given force constants (33 atoms): 19 s on 4 vCPUs (AMD EPYC).", "phonopy, phonon spectrum and thermal properties from given force constants (33 atoms): 3.5 min on 1 vCPU (Intel Xeon).", "phonopy, phonon density of states from given force constants (33 atoms): 68 s on 1 vCPU (Intel Xeon).", "phonopy, phonon dispersion from given force constants (33 atoms): 2 s on 1 vCPU (Intel Xeon).", "Together these used 1182 vCPU-hours."]}}